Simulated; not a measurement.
{"formula": "Nb3Ir2In3", "space_group": "P-62m", "property": "Bader charges", "method": {"name": "r²SCAN, with Bader's analysis of the density", "program": "our DFT code", "known_error": "In our tests on over 100 crystals, our DFT code's and VASP's mean charges of an element differed by 0.01 e in the median, and by about 0.3 e at most, in perchlorates, where our DFT code's match a calculation with all the electrons."}, "notes": ["A Bader charge is not an oxidation state: in a salt it's usually smaller, and in an alloy it also counts how the atoms share the space.", "Our own script averages the atoms' charges, and gives any maximum of the density on a bond between two like atoms of a non-metal or metalloid to those atoms.", "Electrons between the atoms, as in an electride, count as an atom's unless the density has a maximum there.", "The values leave out spin–orbit coupling."], "structure": {"cell": {"a": 7.595, "c": 2.935}, "sites": [["Nb", "3f", 0.3976, 0, 0], ["Ir", "2d", "1/3", "2/3", 0.5], ["In", "3g", 0.7595, 0, 0.5]], "relaxed_in": "r²SCAN", "starting_structure": "a calculated one from the Alexandria database"}, "values": {"mean_charges_e": {"Nb": 1.07, "Ir": -1.42, "In": -0.12}, "mean_basin_volumes_Å3": {"Nb": 14.7, "Ir": 20.9, "In": 20.3}}, "ground_state": {"method": "r²SCAN", "program": "our DFT code", "energy_above_hull_meV_per_atom": 53, "magnetic_order": "none"}, "run_times": {"this_property": ["Our DFT code, r²SCAN single point with Bader charges (8 atoms, 833 k-points): 36 s on 4 vCPUs (Intel Xeon)."]}}